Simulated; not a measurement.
{"formula": "K2Cu2GeS4", "space_group": "P2/c", "property": "electronic permittivity and Born charges", "method": {"name": "HSE06 perturbation theory, with the ions held, on the structure from r²SCAN", "program": "dft", "known_error": "In our tests of HSE06 on 19 crystals without moments, the electronic permittivity was typically 2% from the measured one, and at worst 35% too low."}, "notes": ["The indices and the reflectance, at normal incidence, hold well below the gap and above the vibrations, and the polarisability is by Clausius and Mossotti's relation. A single permittivity is a mean over directions, and the single index and the reflectance follow from the mean electronic permittivity. The principal indices are listed lowest first, and the birefringence is their spread.", "Tensors have x along a and y in the plane of a and b, and a Born tensor is that of the atom at its site's listed position, with a row for each direction of the field. An element's sites are numbered in the structure's order.", "The structure's stability wasn't tested in HSE06.", "The remaining notes are on the crystal's structure and ground state.", "r²SCAN puts Cu's and Ag's filled d levels too high, so such a compound's gap is typically 0.6 to 1.1 eV too narrow, and can close."], "caution": "Some of these results are doubtful; see the notes after them.", "structure": {"cell": {"a": 7.082, "b": 5.337, "c": 11.118, "beta": 112.91}, "sites": [["K", "2a", 0, 0, 0], ["K", "2e", 0, 0.4742, 0.25], ["Cu", "4g", 0.5009, 0.2474, 0.028], ["Ge", "2f", 0.5, 0.7472, 0.25], ["S", "4g", 0.2955, 0.0313, 0.821], ["S", "4g", 0.2967, 0.4749, 0.5775]], "relaxed_in": "r²SCAN", "starting_structure": "a calculated one from the Open Quantum Materials Database"}, "values": {"electronic_permittivity": 4.75, "refractive_index": 2.18, "principal_refractive_indices": [2.013, 2.194, 2.318], "birefringence": 0.305, "reflectance_below_the_gap": 0.137, "electronic_polarisability_Å3_per_formula_unit": 25.7, "electronic_permittivity_tensor": [[4.25, 0, -0.47], [0, 4.81, 0], [-0.47, 0, 5.18]], "born_charges_e": [{"site": "K1", "mean": 1.35, "tensor": [[1.63, 0.02, 0.15], [0.13, 1.18, -0.15], [0.15, -0.02, 1.25]]}, {"site": "K2", "mean": 1.35, "tensor": [[1.58, 0, 0.19], [0, 1.19, 0], [0.19, 0, 1.29]]}, {"site": "Cu", "mean": 0.72, "tensor": [[0.47, -0.04, -0.25], [0.03, 0.72, -0.02], [-0.25, -0.03, 0.96]]}, {"site": "Ge", "mean": 2.67, "tensor": [[2.01, 0, -0.83], [0, 2.42, 0], [-0.85, 0, 3.59]]}, {"site": "S1", "mean": -1.71, "tensor": [[-1.72, -0.44, 0.33], [-0.55, -1.56, 0.04], [0.5, 0.2, -1.84]]}, {"site": "S2", "mean": -1.7, "tensor": [[-1.36, 0.16, 0.16], [0.39, -1.55, 0.38], [0, 0.41, -2.18]]}]}, "ground_state": {"method": "r²SCAN", "program": "dft", "energy_above_hull_meV_per_atom": 8, "magnetic_order": "none"}, "notes_on_the_results": {"notes": ["Those differ slightly, which adds to the error of any difference between the runs, and can by itself fail a check.", "The field's k-mesh was a little too coarse. So HSE06's response is corrected by two thirds of the change that r²SCAN shows from that mesh to a converged one, since HSE06's electronic permittivity changed by about that share in our tests. Uncorrected, the mean electronic permittivity is 4.61."]}, "run_times": {"this_property": ["HSE06 single point (18 atoms, 12 k-points): 22 s on 16 vCPUs (AMD EPYC).", "HSE06 DFPT permittivity and Born charges with their ground state (18 atoms, 12 k-points): 20 min on 16 vCPUs (AMD EPYC).", "r²SCAN DFPT permittivity and Born charges with their ground state (18 atoms, 12 k-points): 44 s on 16 vCPUs (AMD EPYC).", "r²SCAN DFPT permittivity and Born charges with their ground state (18 atoms, 36 k-points, further k-points of its own for the field's response): 56 s on 16 vCPUs (AMD EPYC).", "Together these used 5.8 vCPU-hours."]}}